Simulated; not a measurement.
{"formula": "TeSeO", "space_group": "P2_1/m", "property": "surface energy and band edges", "of": {"face": "(1 0 0)", "termination": "Se, with O at 0.26 Å beneath it as cut"}, "method": {"name": "r²SCAN+rVV10 on a slab, with HSE06 for the band edges that are marked so", "program": "dft", "known_error": "In our tests on ten faces, ionisation energies were on average 0.4 eV off in HSE06 and 0.8 in r²SCAN, and up to 1.1 and 1.7 too low (MgO), and seven faces' affinities 0.3 and 0.4 eV off on average, and up to 0.9 and 1.2; the surface energy is untested."}, "notes": ["Layers, chains or molecules can stay where the learned potential left them, with forces under the limit, so the outer atoms' moves are unsure.", "The cut breaks no bond between nearest neighbours.", "The slab is bare and stoichiometric. A learned potential (PET-OMat) chose its cut and starting positions, from which r²SCAN+rVV10 relaxed it, with its middle held. A reconstruction may have been missed.", "The values leave out spin–orbit coupling.", "The remaining notes are on the crystal's structure and ground state.", "The gap in r²SCAN+rVV10 is typically 20 to 30% too narrow, by our tests."], "structure": {"cell": {"a": 4.264, "b": 3.704, "c": 7.868, "beta": 96.28}, "sites": [["Te", "2e", 0.0633, 0.25, 0.3232], ["Se", "2e", 0.2778, 0.25, 0.8499], ["O", "2e", 0.7828, 0.25, 0.4998]], "relaxed_in": "r²SCAN+rVV10", "starting_structure": "a calculated one from the Alexandria database", "slab": {"atoms": 36, "thickness_A": 25.4, "surface_cell": {"a": 3.7, "b": 7.87, "gamma": 90.0}}}, "values": {"surface_energy_J_per_m2": 0.25, "ionisation_energy_eV": 5.81, "electron_affinity_eV": 4.3, "ionisation_energy_hse06_eV": 6.06, "electron_affinity_hse06_eV": 4.12, "gap_at_face_eV": 1.51, "tensile_surface_stress_averaged_over_directions_N_per_m": 0.3, "outer_atoms_move_out_from_slab_middle_A": {"Se": 0.15}}, "ground_state": {"method": "r²SCAN+rVV10", "program": "dft", "energy_above_hull_meV_per_atom": 82, "magnetic_order": "none"}, "run_times": {"this_property": ["The learned potential PET-OMat, first guess at the structure, which DFT may not use (6 atoms): 7 s on 4 vCPUs (AMD EPYC).", "The learned potential PET-OMat, screening and relaxations of candidate slabs, 3 runs (at most 128 atoms): from 32 s (1 face) to 2.1 min (12 faces) on 16 vCPUs, summing to 3.2 min.", "r²SCAN+rVV10 relaxation in a fixed cell, 6 runs (cell with vacuum): from 9 s (36 atoms, 10 k-points, 2 steps) to 23 s (24 atoms, 10 k-points, 6 steps) on 16 vCPUs, summing to 94 s.", "r²SCAN+rVV10 single point, 8 runs: from 9 s (12 atoms, 12 k-points, cell with vacuum) to 29 s (24 atoms, 8 k-points, cell with vacuum) on 4 vCPUs (Intel Xeon), summing to 2.5 min.", "r²SCAN+rVV10 single point, 4 runs (18 k-points, cell with vacuum): from 8 s to 28 s (both of those: 36 atoms) on 16 vCPUs, summing to 74 s.", "r²SCAN+rVV10 single point with band energies, 3 runs (cell with vacuum): from 12 s (18 atoms, 30 k-points, bands at 39 k-points) to 41 s (36 atoms, 18 k-points, bands at 26 k-points) on 16 vCPUs (Intel Xeon), summing to 94 s.", "r²SCAN+rVV10 single point with band energies, 2 runs (6 atoms, bands at 1 k-point): 11 s (72 k-points) and 11 s (64 k-points) on 4 vCPUs (Intel Xeon).", "HSE06 single point with band energies (6 atoms, 72 k-points, bands at 6 k-points): 12 s on 16 vCPUs (Intel Xeon).", "HSE06 single point, 3 runs (cell with vacuum): from 14 s (12 atoms, 12 k-points) to 85 s (24 atoms, 8 k-points) on 16 vCPUs (Intel Xeon), summing to 2.6 min.", "Together these used 3.0 vCPU-hours.", "These runs were for 3 cuts of its faces together."]}}